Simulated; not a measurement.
{"formula": "Co3Ta4Se12", "space_group": "P-1", "property": "magnetic ground state among collinear orders", "method": {"name": "r²SCAN+rVV10", "program": "dft", "known_error": "On insulators without a U in our tests, it told rightly whether a magnet has a net moment or is an antiferromagnet in 124 of 135, missed measured ordered moments by 0.4 μB on average, and gave an order to 9 of 22 that really have none. Its competing phases and elements may have used any of our builds. Put on one zero, their energies agreed within 0.13 meV per atom in nine of ten, but about one magnetic run in fifty ended in another state."}, "notes": ["The moments are spins alone, and a site's is that within a sphere whose radius is about 0.4 of its atom's shortest bond.", "A label such as Co1 counts that element's sites, in the structure's order.", "The values with spin–orbit coupling rest on a further run, with no atom moved and the spins started along c. All the others leave it out.", "r²SCAN's large moments can open a gap in a chalcogenide or pnictide of Fe, Co or Ni that is really a metal, as FeSe is, though a real gap may also be over twice as wide."], "caution": "Some of these results are doubtful; see the notes after them.", "values": {"magnetic_order": "ferromagnetic", "kind_of_order_is_decided_in_this_method": false, "net_moment_μB_per_formula_unit": 1.0, "magnetisation_T": 0.029, "site_moments_μB": {"Co1": 1.14}, "with_spin_orbit": {"sizes_of_spin_moments_μB": {"Co": {"from": 0.01, "to": 1.13}}, "net_spin_moment_μB_per_formula_unit": 1.0}, "without_it_on_the_same_k_points": {"sizes_of_spin_moments_μB": {"Co": {"from": 0.01, "to": 1.14}}, "net_spin_moment_μB_per_formula_unit": 1.0}, "list_of_orders_from_another_structure_or_filling": [{"order": "spins opposed in none of the Co1–Co1 pairs at 3.41 Å, none at 6.79 Å and all at 18.00 Å", "energy_meV_per_magnetic_atom": -0.2}, {"order": "parallel spins", "energy_meV_per_magnetic_atom": 0}, {"order": "spins opposed in none of the Co1–Co1 pairs at 3.41 Å, all at 6.79 Å and none at 18.00 Å", "energy_meV_per_magnetic_atom": 0.2}, {"order": "spins opposed in none of the Co1–Co1 pairs at 3.41 Å, all at 6.79 Å and all at 18.00 Å", "energy_meV_per_magnetic_atom": 0.3}, {"order": "spins opposed in all of the Co1–Co1 pairs at 3.41 Å, half at 6.79 Å and half at 18.00 Å", "energy_meV_per_magnetic_atom": 14.8}]}, "structure": {"cell": {"a": 3.409, "b": 6.787, "c": 17.963, "alpha": 89.08, "beta": 86.34, "gamma": 75.53}, "sites": [["Co", "1a", 0, 0, 0], ["Co", "2i", 0.2552, 0.8253, 0.7192], ["Ta", "2i", 0.2537, 0.0819, 0.4045], ["Ta", "2i", 0.3216, 0.0923, 0.1472], ["Se", "2i", 0.0234, 0.1874, 0.8906], ["Se", "2i", 0.1454, 0.1899, 0.5501], ["Se", "2i", 0.1516, 0.3911, 0.2336], ["Se", "2i", 0.2516, 0.7002, 0.9311], ["Se", "2i", 0.3751, 0.9158, 0.2777], ["Se", "2i", 0.397, 0.6355, 0.6071]], "relaxed_in": "r²SCAN+rVV10", "starting_structure": "a calculated one from the Open Quantum Materials Database"}, "ground_state": {"method": "r²SCAN+rVV10", "program": "dft", "energy_above_hull_meV_per_atom": 0}, "notes_on_the_results": {"notes": ["By their coarse meshes of k-points, the list's energies can be several meV off.", "The runs in the list of orders had another structure, spin state or filling of the orbitals than the ground state, so their energies don't measure the coupling of its spins.", "The crystal's relaxation began in space group C2/m with 19 atoms in the primitive cell, and didn't keep that symmetry.", "The magnetic order is undecided, since an order that lay near or below parallel spins in rougher runs has no final run on this structure. The values are for the lowest that has one.", "This is the lowest state found from 16 collinear starts. The list's distances and energies, per magnetic atom, are from rougher runs with fewer k-points, on the structure to which parallel spins first relaxed. With the two compared states relaxed and with the full k-points, the best other state (spins opposed in half of the pairs at 3.41 Å, 3/4 at 6.79 Å and 1/4 at 18.00 Å) lies 4.3 meV per magnetic atom higher. The list leaves out further states, from +6.1 up. The atoms that count as magnetic here are 1/3 of the Co.", "Parallel spins gain 46 meV per magnetic atom by a distortion that changes the crystal's symmetry, to which an opposed order led.", "Another order, which lay 0.2 meV per magnetic atom above parallel spins in the rougher runs, has no final run on this state's structure. So their lead may be smaller.", "The ground state's band edges weren't searched for again with spin–orbit coupling, so its gap with that may be too wide."]}}